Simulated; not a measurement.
{"formula": "SrAl3Ge", "space_group": "I4mm", "property": "plasma frequency and Fermi velocity", "method": {"name": "r²SCAN", "program": "The DFT code and BoltzTraP2 26.3.1", "known_error": "In our tests on 28 metals, its plasma frequencies missed the measured ones by 13% in the median and were mostly too high, most of all in the magnets Fe and FeSn, at 1.7 and 2.6 times the measured."}, "notes": ["BoltzTraP2 interpolated the bands from 180 irreducible k-points. The sums over the Fermi surface are at 300 K, without spin–orbit coupling. The plasma frequency is Drude's, unscreened. All electrons are taken to have one mean free path λ, which isn't calculated. Correlations that make electrons heavier are left out."], "values": {"plasma_frequency_eV": 5.02, "rms_fermi_velocity_1e5_m_per_s": 6.52, "resistivity_times_mean_free_path_1e-16_ohm_m2": 14.4, "lowest_plasma_frequency_eV": 3.49, "highest_plasma_frequency_eV": 5.63, "resistivity_times_mean_free_path_along_best_axis_1e-16_ohm_m2": 12.0, "resistivity_times_mean_free_path_along_worst_axis_1e-16_ohm_m2": 23.6}, "structure": {"cell": {"a": 4.445, "c": 10.988}, "sites": [["Sr", "2a", 0, 0, 0], ["Al", "2a", 0, 0, 0.3757], ["Al", "4b", 0, 0.5, 0.2475], ["Ge", "2a", 0, 0, 0.6139]], "relaxed_in": "r²SCAN", "starting_structure": "a calculated one from the Alexandria database"}, "ground_state": {"method": "r²SCAN", "program": "dft", "energy_above_hull_meV_per_atom": 74, "magnetic_order": "none"}, "notes_on_the_results": {"notes": ["The plasma frequency is 5.63 eV in the ab plane and 3.49 along c, with a root mean square of 5.02. On their own k-mesh, these sums have 0.49 states per eV and atom at the Fermi level.", "The resistivity times λ is 12.0 × 10⁻¹⁶ Ω m² in the ab plane and 23.6 along c, with a harmonic mean of 14.4."]}, "run_times": {"this_property": ["r²SCAN single point with band energies, 3 runs (5 atoms, 400 k-points): from 11 s (bands at 89 k-points) to 25 s (bands at 320 k-points) on 4 vCPUs (AMD EPYC), summing to 47 s.", "BoltzTraP2, band interpolation and Boltzmann transport, 2 runs (5 atoms, 4 bands): 10 s (89 irreducible k-points) and 10 s (180 irreducible k-points) on 4 vCPUs (Intel Xeon).", "Together these used 4.5 vCPU-minutes."]}}